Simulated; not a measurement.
{"formula": "TiNi2ZnAl4", "space_group": "I4/mmm", "property": "Bader charges", "method": {"name": "r²SCAN, with Bader's analysis of the density", "program": "our DFT code", "known_error": "In our tests on over 100 crystals, our DFT code's and VASP's mean charges of an element differed by 0.01 e in the median, and by about 0.3 e at most, in perchlorates, where our DFT code's match a calculation with all the electrons."}, "notes": ["A Bader charge is not an oxidation state: in a salt it's usually smaller, and in an alloy it also counts how the atoms share the space.", "Our own script averages the atoms' charges, and gives any maximum of the density on a bond between two like atoms of a non-metal or metalloid to those atoms.", "Electrons between the atoms, as in an electride, count as an atom's unless the density has a maximum there."], "structure": {"cell": {"a": 3.912, "c": 14.135}, "sites": [["Ti", "2a", 0, 0, 0], ["Ni", "4e", 0, 0, 0.2395], ["Zn", "2b", 0, 0, 0.5], ["Al", "8g", 0, 0.5, 0.1413]], "relaxed_in": "r²SCAN", "starting_structure": "a calculated one, made by putting other elements into a structure from the Materials Project or the Crystallography Open Database and relaxing it with the learned potential PET-OMat"}, "values": {"mean_charges_e": {"Ti": 1.0, "Ni": -2.27, "Zn": -0.85, "Al": 1.1}, "mean_basin_volumes_Å3": {"Ti": 11.8, "Ni": 19.8, "Zn": 17.6, "Al": 9.8}}, "ground_state": {"method": "r²SCAN", "program": "our DFT code", "energy_above_hull_meV_per_atom": 31, "magnetic_order": "none"}, "run_times": {"this_property": ["Our DFT code, r²SCAN single point with Bader charges (8 atoms, 800 k-points): 19 s on 4 vCPUs (AMD EPYC)."]}}